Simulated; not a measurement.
{"formula": "NiRuIr3", "space_group": "P2_1/m", "property": "Mössbauer parameters", "of": {"nucleus": "99Ru"}, "method": {"name": "r²SCAN", "program": "dft", "known_error": "In our tests its isomer shifts missed 11 measured ones by 0.06 mm/s on average, of a range of 1.9."}, "notes": ["The parameters are for atoms at rest. Velocities are for the γ ray of 89.4 keV. The coupling is eQVzz, for the excited level's tabulated quadrupole moment Q of +231 mb (Stone, IAEA, INDC(NDS)-0833, 2021).", "The hyperfine field rests on the calculated magnetic order, leaves out its orbital and dipolar parts, which can be as large, and isn't given as a value. In our tests on two oxides, with parallel spins, it was 0.9 and 2.9 times the measured one.", "The isomer shift is against Ru metal, from the density at the nucleus by a straight line that is fitted to the measured shifts of 11 sites. Four of those are complex ions, which we calculated in salts of our own choice. We haven't compared this nucleus's calculated couplings with measured ones.", "Spin–orbit coupling is left out, which can move the gradients at and beside Ir. In our tests it moved some heavy elements' by next to nothing, and Bi's in Bi₂Se₃ by over half.", "The gradients are those of the magnetic state, whose order, uneven filling of the orbitals or slight distortion can give a site a gradient or an asymmetry that the structure's symmetry forbids."], "caution": "The crystal's structure or ground state is in some doubt; see the notes after the results.", "structure": {"cell": {"a": 4.665, "b": 4.296, "c": 7.104, "beta": 109.11}, "sites": [["Ni", "2e", 0.2376, 0.25, 0.3017], ["Ru", "2e", 0.4413, 0.25, 0.6982], ["Ir", "2e", 0.0283, 0.25, 0.8957], ["Ir", "2e", 0.6334, 0.25, 0.1023], ["Ir", "2e", 0.8293, 0.25, 0.5029]], "relaxed_in": "r²SCAN", "starting_structure": "a calculated one from the Alexandria database"}, "values": {"sites": {"Ru": {"isomer_shift_mm_per_s": -0.14, "quadrupole_coupling_mm_per_s": 0.16, "Vzz_1e21_V_per_m2": 2.06, "asymmetry": 0.38, "Vzz_axis": "along b", "contact_hyperfine_field_T": null}}}, "ground_state": {"method": "r²SCAN", "program": "dft", "energy_above_hull_meV_per_atom": 83, "magnetic_order": "ferromagnetic", "kind_of_order_is_decided_in_this_method": false}, "notes_on_the_results": {"notes": ["At Ru the calculation gives a contact hyperfine field of −11.3 T, counted as positive along the crystal's net spin moment.", "By Löwdin's projections, Ru's d orbitals hold 7.24 electrons, and dxy + dx²−y² − (dxz + dyz)/2 − dz² is +0.04, with z along the axis of Vzz. These counts move charge from anions to cations, so they compare only between sites with like neighbours, and to about 0.03 electron. A positive imbalance makes Vzz more positive, but uneven p orbitals, which aren't counted, often outweigh it.", "The remaining notes are on the crystal's structure and ground state.", "The magnetic order is undecided, since the lowest states are too close to rank with confidence. DFT often gives a metal weak moments that the real one lacks, so this one's may not be real."]}, "run_times": {"this_property": ["r²SCAN single point with electric field gradients, 2 runs (10 atoms, spin-polarised): 3.1 min (1,400 k-points) and 3.2 min (2,808 k-points) on 16 vCPUs.", "r²SCAN single point (10 atoms, 640 k-points, spin-polarised): 77 s on 16 vCPUs (AMD EPYC).", "Together these used 2.0 vCPU-hours."]}}